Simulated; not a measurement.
{"material": "amorphous Pr₀.₅Si₀.₅O₁.₀₇N₀.₄₆ on GaN", "family": "amorphous insulators on GaN and silicon carbide", "design": {"channel": "GaN", "host": "Si", "guest": "Pr", "share": 0.5, "nitrogen": 0.3}, "what": "one periodic stack of amorphous Pr₀.₅Si₀.₅O₁.₀₇N₀.₄₆ and GaN(0001), with two interfaces", "formula": "Ga120Pr22H18N142O53Si22", "method": "Quenched from the melt with the learned potential PET-MAD, and partly relaxed in r²SCAN (our DFT code) with the channel's inner planes held. The barriers use this stack's line-up, HSE06 edges for the channel, and dielectric-dependent PBE0 edges for the vibrating glass. The channel is two mirrored halves, whose backs are capped with hydrogen and face each other across a gap.", "check_against_measurements": {"summary": "Barriers for holes were compared with 18 photoemission values from three groups, mostly of simple oxides on GaN. A change of insulator within one group's values was 0.63 eV off, against 1.03 eV for predicting no change, but among the metal oxides alone it was hardly better than predicting no change. Barriers for electrons failed the same check (1.6 eV off, no better than no change), and oxynitrides, the interface's own dipole and the other properties are unchecked.", "properties": {"barrier for holes": {"bar": "missed, with an error in a change of 0.63 eV, where 0.5 was allowed and predicting no change gives 1.03", "least_change_taken_as_resolved": "0.65 eV"}}, "failed": {"barrier for electrons": "an error in a change of 1.63 eV, against a bar of 0.50 and 1.60 for predicting no change"}}, "known_limit": "Against 12 measured cases on GaN and SiC, ten of this method's conduction edges were within about 0.8 eV, as often high as low. MgO's was about 3 eV too low, and that of an oxide of Al and Ti 1.5 eV too high. So a change in the barrier for electrons between insulators was no better than predicting none. Where our DFT code holds a lanthanide's 4f shell in the core, it uses pslibrary's PAW files with an added f projector. That projector was set by agreement with VASP, so a repeat in VASP isn't wholly independent.", "caveats": ["The learned potential treated Pr as La. DFT has Pr with its 4f shell in the core, so the edges leave out any 4f levels.", "By our own rule, a cell is partly crystallised if its cations' strongest Bragg peak is over half a perfect crystal's. Glassy ones have 0.15 to 0.4 of it, and some lie between.", "The hybrid's gaps of these glasses can miss those of real films by about 2 eV either way. Silica's is 9.9 eV against a measured 8.9 (Afanas'ev and Stesmans, 2000), and MgO's barriers on GaN are 2.3 eV for holes and 0.1 for electrons, against a measured 1.2 and 2.8 (Supardan and colleagues, 2019)."], "against_photoemission": "This very pair wasn't compared. In the check's SiO₂ on GaN, the barrier for holes is within 0.1 eV of the median of 2 series of measurements (whose values span 1.2 eV). Nitrogen moves the valence edge, and this design may miss by another amount.", "quench_ps": 13.8, "partly_crystallised": false, "strongest_bragg_peak_of_the_cations": 0.206, "barriers_ev": {"electrons": 2.177, "holes": -0.337}, "r2scan_gap_at_one_k_point_ev": 1.344, "largest_force_left_ev_angstrom": 0.12, "structure_from_learned_potential": {"lattice_angstrom": [[9.567, 5.524, 0.0], [-9.567, 5.524, 0.0], [0.0, 0.0, 46.94]], "sites_fractional": [["Ga", 0.9982, 0.5023, 0.595], ["Ga", 0.1678, 0.8366, 0.5982], ["Ga", 0.9975, 0.0007, 0.6], ["Ga", 0.1584, 0.3308, 0.5969], ["Ga", 0.332, 0.6563, 0.5996], ["Ga", 0.3305, 0.1666, 0.5971], ["Ga", 0.4961, 0.4965, 0.5951], ["Ga", 0.6611, 0.8373, 0.5982], ["Ga", 0.4976, 0.0006, 0.5978], ["Ga", 0.6648, 0.3317, 0.5946], ["Ga", 0.8314, 0.6698, 0.5995], ["Ga", 0.8278, 0.1638, 0.5948], ["N", 0.1692, 0.6683, 0.5854], ["N", 0.3315, 0.0017, 0.5832], ["N", 0.1632, 0.1662, 0.5849], ["N", 0.3279, 0.4918, 0.5832], ["N", 0.492, 0.8298, 0.5843], ["N", 0.4973, 0.3319, 0.5829], ["N", 0.663, 0.6677, 0.5855], ["N", 0.8322, 0.9989, 0.5839], ["N", 0.6628, 0.1647, 0.5827], ["N", 0.8308, 0.5036, 0.5841], ["N", 0.9986, 0.8341, 0.5853], ["N", 0.9958, 0.3335, 0.5826], ["Ga", 0.1684, 0.668, 0.5429], ["Ga", 0.3333, 0.0001, 0.5422], ["Ga", 0.1659, 0.1662, 0.5427], ["Ga", 0.3322, 0.4992, 0.5418], ["Ga", 0.4988, 0.8328, 0.5428], ["Ga", 0.4989, 0.3326, 0.5415], ["Ga", 0.6669, 0.6675, 0.5428], ["Ga", 0.8337, 0.9994, 0.5424], ["Ga", 0.6656, 0.1656, 0.5415], ["Ga", 0.8332, 0.5013, 0.5421], ["Ga", 0.0002, 0.8338, 0.5431], ["Ga", 0.9998, 0.3333, 0.5414], ["N", 0.0, 0.5, 0.5288], ["N", 0.1667, 0.8333, 0.5288], ["N", 0.0, 0.0, 0.5288], ["N", 0.1667, 0.3333, 0.5288], ["N", 0.3333, 0.6667, 0.5288], ["N", 0.3333, 0.1667, 0.5288], ["N", 0.5, 0.5, 0.5288], ["N", 0.6667, 0.8333, 0.5288], ["N", 0.5, 0.0, 0.5288], ["N", 0.6667, 0.3333, 0.5288], ["N", 0.8333, 0.6667, 0.5288], ["N", 0.8333, 0.1667, 0.5288], ["Ga", 0.0, 0.5, 0.4871], ["Ga", 0.1667, 0.8333, 0.4871], ["Ga", 0.0, 0.0, 0.4871], ["Ga", 0.1667, 0.3333, 0.4871], ["Ga", 0.3333, 0.6667, 0.4871], ["Ga", 0.3333, 0.1667, 0.4871], ["Ga", 0.5, 0.5, 0.4871], ["Ga", 0.6667, 0.8333, 0.4871], ["Ga", 0.5, 0.0, 0.4871], ["Ga", 0.6667, 0.3333, 0.4871], ["Ga", 0.8333, 0.6667, 0.4871], ["Ga", 0.8333, 0.1667, 0.4871], ["N", 0.1667, 0.6667, 0.4734], ["N", 0.3333, 1.0, 0.4734], ["N", 0.1667, 0.1667, 0.4734], ["N", 0.3333, 0.5, 0.4734], ["N", 0.5, 0.8333, 0.4734], ["N", 0.5, 0.3333, 0.4734], ["N", 0.6667, 0.6667, 0.4734], ["N", 0.8333, 1.0, 0.4734], ["N", 0.6667, 0.1667, 0.4734], ["N", 0.8333, 0.5, 0.4734], ["N", 0.0, 0.8333, 0.4734], ["N", 1.0, 0.3333, 0.4734], ["Ga", 0.1667, 0.6667, 0.4317], ["Ga", 0.3333, 1.0, 0.4317], ["Ga", 0.1667, 0.1667, 0.4317], ["Ga", 0.3333, 0.5, 0.4317], ["Ga", 0.5, 0.8333, 0.4317], ["Ga", 0.5, 0.3333, 0.4317], ["Ga", 0.6667, 0.6667, 0.4317], ["Ga", 0.8333, 1.0, 0.4317], ["Ga", 0.6667, 0.1667, 0.4317], ["Ga", 0.8333, 0.5, 0.4317], ["Ga", 0.0, 0.8333, 0.4317], ["Ga", 1.0, 0.3333, 0.4317], ["N", 0.0, 0.5, 0.4181], ["N", 0.1667, 0.8333, 0.4181], ["N", 0.0, 0.0, 0.4181], ["N", 0.1667, 0.3333, 0.4181], ["N", 0.3333, 0.6667, 0.4181], ["N", 0.3333, 0.1667, 0.4181], ["N", 0.5, 0.5, 0.4181], ["N", 0.6667, 0.8333, 0.4181], ["N", 0.5, 0.0, 0.4181], ["N", 0.6667, 0.3333, 0.4181], ["N", 0.8333, 0.6667, 0.4181], ["N", 0.8333, 0.1667, 0.4181], ["Ga", 0.0, 0.5, 0.3764], ["Ga", 0.1667, 0.8333, 0.3764], ["Ga", 0.0, 0.0, 0.3764], ["Ga", 0.1667, 0.3333, 0.3764], ["Ga", 0.3333, 0.6667, 0.3764], ["Ga", 0.3333, 0.1667, 0.3764], ["Ga", 0.5, 0.5, 0.3764], ["Ga", 0.6667, 0.8333, 0.3764], ["Ga", 0.5, 0.0, 0.3764], ["Ga", 0.6667, 0.3333, 0.3764], ["Ga", 0.8333, 0.6667, 0.3764], ["Ga", 0.8333, 0.1667, 0.3764], ["N", 0.1667, 0.6667, 0.3628], ["N", 0.3333, 1.0, 0.3628], ["N", 0.1667, 0.1667, 0.3628], ["N", 0.3333, 0.5, 0.3628], ["N", 0.5, 0.8333, 0.3628], ["N", 0.5, 0.3333, 0.3628], ["N", 0.6667, 0.6667, 0.3628], ["N", 0.8333, 1.0, 0.3628], ["N", 0.6667, 0.1667, 0.3628], ["N", 0.8333, 0.5, 0.3628], ["N", 0.0, 0.8333, 0.3628], ["N", 1.0, 0.3333, 0.3628], ["H", 0.3333, 1.0, 0.341], ["H", 0.1667, 0.1667, 0.341], ["H", 0.3333, 0.5, 0.341], ["H", 0.5, 0.8333, 0.341], ["H", 0.6667, 0.6667, 0.341], ["H", 0.6667, 0.1667, 0.341], ["H", 0.8333, 0.5, 0.341], ["H", 0.0, 0.8333, 0.341], ["H", 1.0, 0.3333, 0.341], ["Ga", 0.0039, 0.5062, 0.9953], ["Ga", 0.1642, 0.8294, 0.0014], ["Ga", 0.001, 0.997, 0.9985], ["Ga", 0.1682, 0.3286, 0.007], ["Ga", 0.3313, 0.6618, 0.0013], ["Ga", 0.3378, 0.1633, 0.0009], ["Ga", 0.5036, 0.4949, 0.9993], ["Ga", 0.6598, 0.8326, 0.9997], ["Ga", 0.495, 0.994, 0.0034], ["Ga", 0.6716, 0.3345, 0.9973], ["Ga", 0.8382, 0.6681, 0.9965], ["Ga", 0.8331, 0.163, 0.0069], ["N", 0.1667, 0.6636, 0.0146], ["N", 0.3315, 0.9965, 0.0152], ["N", 0.1685, 0.1623, 0.0138], ["N", 0.3357, 0.4939, 0.0142], ["N", 0.4985, 0.8312, 0.0155], ["N", 0.5048, 0.3298, 0.014], ["N", 0.6674, 0.6676, 0.0111], ["N", 0.8311, 0.9953, 0.0138], ["N", 0.6654, 0.1637, 0.0131], ["N", 0.8357, 0.4993, 0.0124], ["N", 0.999, 0.8337, 0.0141], ["N", 0.001, 0.334, 0.0118], ["Ga", 0.1663, 0.6663, 0.0554], ["Ga", 0.3321, 0.9989, 0.0563], ["Ga", 0.1668, 0.1639, 0.0561], ["Ga", 0.336, 0.5012, 0.0562], ["Ga", 0.5002, 0.8328, 0.0563], ["Ga", 0.5013, 0.3331, 0.0552], ["Ga", 0.6679, 0.6667, 0.0542], ["Ga", 0.833, 0.9972, 0.0559], ["Ga", 0.6648, 0.1674, 0.056], ["Ga", 0.8339, 0.5006, 0.0539], ["Ga", 0.9993, 0.8324, 0.0551], ["Ga", 0.0004, 0.3363, 0.0562], ["N", 0.0, 0.5, 0.069], ["N", 0.1667, 0.8333, 0.069], ["N", 0.0, 0.0, 0.069], ["N", 0.1667, 0.3333, 0.069], ["N", 0.3333, 0.6667, 0.069], ["N", 0.3333, 0.1667, 0.069], ["N", 0.5, 0.5, 0.069], ["N", 0.6667, 0.8333, 0.069], ["N", 0.5, 0.0, 0.069], ["N", 0.6667, 0.3333, 0.069], ["N", 0.8333, 0.6667, 0.069], ["N", 0.8333, 0.1667, 0.069], ["Ga", 0.0, 0.5, 0.1107], ["Ga", 0.1667, 0.8333, 0.1107], ["Ga", 0.0, 0.0, 0.1107], ["Ga", 0.1667, 0.3333, 0.1107], ["Ga", 0.3333, 0.6667, 0.1107], ["Ga", 0.3333, 0.1667, 0.1107], ["Ga", 0.5, 0.5, 0.1107], ["Ga", 0.6667, 0.8333, 0.1107], ["Ga", 0.5, 0.0, 0.1107], ["Ga", 0.6667, 0.3333, 0.1107], ["Ga", 0.8333, 0.6667, 0.1107], ["Ga", 0.8333, 0.1667, 0.1107], ["N", 0.1667, 0.6667, 0.1243], ["N", 0.3333, 1.0, 0.1243], ["N", 0.1667, 0.1667, 0.1243], ["N", 0.3333, 0.5, 0.1243], ["N", 0.5, 0.8333, 0.1243], ["N", 0.5, 0.3333, 0.1243], ["N", 0.6667, 0.6667, 0.1243], ["N", 0.8333, 1.0, 0.1243], ["N", 0.6667, 0.1667, 0.1243], ["N", 0.8333, 0.5, 0.1243], ["N", 0.0, 0.8333, 0.1243], ["N", 1.0, 0.3333, 0.1243], ["Ga", 0.1667, 0.6667, 0.166], ["Ga", 0.3333, 1.0, 0.166], ["Ga", 0.1667, 0.1667, 0.166], ["Ga", 0.3333, 0.5, 0.166], ["Ga", 0.5, 0.8333, 0.166], ["Ga", 0.5, 0.3333, 0.166], ["Ga", 0.6667, 0.6667, 0.166], ["Ga", 0.8333, 1.0, 0.166], ["Ga", 0.6667, 0.1667, 0.166], ["Ga", 0.8333, 0.5, 0.166], ["Ga", 0.0, 0.8333, 0.166], ["Ga", 1.0, 0.3333, 0.166], ["N", 0.0, 0.5, 0.1796], ["N", 0.1667, 0.8333, 0.1796], ["N", 0.0, 0.0, 0.1796], ["N", 0.1667, 0.3333, 0.1796], ["N", 0.3333, 0.6667, 0.1796], ["N", 0.3333, 0.1667, 0.1796], ["N", 0.5, 0.5, 0.1796], ["N", 0.6667, 0.8333, 0.1796], ["N", 0.5, 0.0, 0.1796], ["N", 0.6667, 0.3333, 0.1796], ["N", 0.8333, 0.6667, 0.1796], ["N", 0.8333, 0.1667, 0.1796], ["Ga", 0.0, 0.5, 0.2213], ["Ga", 0.1667, 0.8333, 0.2213], ["Ga", 0.0, 0.0, 0.2213], ["Ga", 0.1667, 0.3333, 0.2213], ["Ga", 0.3333, 0.6667, 0.2213], ["Ga", 0.3333, 0.1667, 0.2213], ["Ga", 0.5, 0.5, 0.2213], ["Ga", 0.6667, 0.8333, 0.2213], ["Ga", 0.5, 0.0, 0.2213], ["Ga", 0.6667, 0.3333, 0.2213], ["Ga", 0.8333, 0.6667, 0.2213], ["Ga", 0.8333, 0.1667, 0.2213], ["N", 0.1667, 0.6667, 0.235], ["N", 0.3333, 1.0, 0.235], ["N", 0.1667, 0.1667, 0.235], ["N", 0.3333, 0.5, 0.235], ["N", 0.5, 0.8333, 0.235], ["N", 0.5, 0.3333, 0.235], ["N", 0.6667, 0.6667, 0.235], ["N", 0.8333, 1.0, 0.235], ["N", 0.6667, 0.1667, 0.235], ["N", 0.8333, 0.5, 0.235], ["N", 0.0, 0.8333, 0.235], ["N", 1.0, 0.3333, 0.235], ["H", 0.3333, 1.0, 0.2567], ["H", 0.1667, 0.1667, 0.2567], ["H", 0.3333, 0.5, 0.2567], ["H", 0.5, 0.8333, 0.2567], ["H", 0.6667, 0.6667, 0.2567], ["H", 0.6667, 0.1667, 0.2567], ["H", 0.8333, 0.5, 0.2567], ["H", 0.0, 0.8333, 0.2567], ["H", 1.0, 0.3333, 0.2567], ["O", 0.8302, 0.1976, 0.6341], ["Si", 0.5145, 0.3791, 0.7781], ["O", 0.5822, 0.8066, 0.7905], ["Pr", 0.8379, 0.5223, 0.6696], ["N", 0.1611, 0.058, 0.8445], ["N", 0.103, 0.3077, 0.8355], ["Si", 0.5022, 0.3156, 0.6499], ["Pr", 0.8347, 0.9018, 0.9291], ["N", 0.5527, 0.3279, 0.6835], ["Pr", 0.1095, 0.8188, 0.7879], ["Si", 0.992, 0.0702, 0.7322], ["N", 0.8728, 0.6849, 0.9572], ["Pr", 0.2169, 0.522, 0.9279], ["Pr", 0.4304, 0.8573, 0.8272], ["N", 0.3686, 0.6599, 0.9634], ["O", 0.177, 0.7053, 0.8167], ["O", 0.7855, 0.5712, 0.8681], ["Pr", 0.7472, 0.5108, 0.9225], ["Si", 0.3712, 0.7774, 0.7405], ["Si", 0.991, 0.9422, 0.8406], ["N", 0.3479, 0.1702, 0.6391], ["O", 0.6527, 0.6978, 0.8469], ["O", 0.3415, 0.9989, 0.6831], ["Pr", 0.4583, 0.48, 0.8374], ["O", 0.5386, 0.9128, 0.7398], ["Pr", 0.4528, 0.0906, 0.7673], ["O", 0.34, 0.9933, 0.9147], ["N", 0.9821, 0.4757, 0.7526], ["O", 0.6596, 0.8701, 0.6362], ["Si", 0.0289, 0.69, 0.9467], ["N", 0.4903, 0.0182, 0.6378], ["Si", 0.4114, 0.3114, 0.9443], ["O", 0.6936, 0.3138, 0.959], ["Pr", 0.7876, 0.8092, 0.7813], ["O", 0.8049, 0.314, 0.8931], ["O", 0.9863, 0.4784, 0.6347], ["O", 0.1542, 0.5209, 0.8765], ["O", 0.6186, 0.1932, 0.7236], ["N", 0.5483, 0.5501, 0.7802], ["O", 0.8307, 0.6779, 0.6391], ["O", 0.9424, 0.8054, 0.8202], ["O", 0.9364, 0.329, 0.6795], ["O", 0.0135, 0.6805, 0.9119], ["O", 0.983, 0.0225, 0.9614], ["Si", 0.943, 0.1776, 0.8276], ["Si", 0.3136, 0.9827, 0.9498], ["Pr", 0.1426, 0.8607, 0.7115], ["O", 0.2799, 0.8194, 0.8684], ["Si", 0.4736, 0.8127, 0.9485], ["O", 0.2977, 0.3914, 0.8768], ["Si", 0.7582, 0.7035, 0.8707], ["O", 0.4751, 0.4466, 0.6377], ["Pr", 0.1189, 0.483, 0.8005], ["N", 0.7505, 0.4786, 0.7213], ["O", 0.832, 0.1637, 0.8537], ["O", 0.939, 0.7074, 0.7524], ["O", 0.6388, 0.8728, 0.96], ["N", 0.3619, 0.6286, 0.7548], ["O", 0.0826, 0.2393, 0.7262], ["O", 0.6738, 0.957, 0.6922], ["Pr", 0.448, 0.8113, 0.6644], ["Si", 0.3401, 0.013, 0.6486], ["O", 0.0101, 0.9926, 0.7603], ["O", 0.9174, 0.452, 0.8291], ["Si", 0.9156, 0.5689, 0.7346], ["O", 0.5478, 0.6468, 0.6765], ["N", 0.4746, 0.3205, 0.7428], ["O", 0.4946, 0.3038, 0.9153], ["O", 0.3222, 0.0043, 0.8111], ["Pr", 0.4992, 0.5429, 0.724], ["O", 0.9093, 0.0152, 0.8251], ["Si", 0.6782, 0.9215, 0.7257], ["O", 0.4552, 0.9599, 0.9617], ["Si", 0.866, 0.2077, 0.8878], ["O", 0.7051, 0.6909, 0.9036], ["N", 0.3808, 0.2682, 0.8003], ["O", 0.9983, 0.0138, 0.6391], ["Si", 0.4127, 0.5322, 0.6578], ["N", 0.1687, 0.8433, 0.9606], ["O", 0.6842, 0.7803, 0.7307], ["Pr", 0.2703, 0.1716, 0.8901], ["O", 0.9095, 0.8646, 0.8711], ["O", 0.5985, 0.0943, 0.8022], ["O", 0.7881, 0.0827, 0.9105], ["O", 0.1993, 0.8728, 0.6373], ["N", 0.0026, 0.99, 0.7018], ["Si", 0.394, 0.9007, 0.8925], ["N", 0.0386, 0.5426, 0.9563], ["Pr", 0.6196, 0.1527, 0.9241], ["Si", 0.4581, 0.6419, 0.7853], ["O", 0.6453, 0.3355, 0.6342], ["O", 0.2758, 0.3213, 0.9349], ["O", 0.1065, 0.3157, 0.637], ["O", 0.9042, 0.2205, 0.7978], ["O", 0.5271, 0.0286, 0.8763], ["Pr", 0.6645, 0.1555, 0.6733], ["N", 0.3467, 0.6101, 0.6379], ["O", 0.5221, 0.4515, 0.9616], ["O", 0.6509, 0.3595, 0.7867], ["O", 0.823, 0.0496, 0.7393], ["N", 0.357, 0.1479, 0.9607], ["Pr", 0.6958, 0.2857, 0.8356], ["N", 0.4355, 0.8067, 0.9142], ["O", 0.0346, 0.2668, 0.8924], ["N", 0.0163, 0.6271, 0.7033], ["O", 0.321, 0.7245, 0.7075], ["N", 0.283, 0.8553, 0.7529], ["N", 0.3615, 0.5969, 0.8155], ["Pr", 0.8078, 0.8505, 0.6665], ["Si", 0.5955, 0.3304, 0.7186], ["Pr", 0.1542, 0.1779, 0.6725], ["O", 0.3114, 0.4296, 0.6835], ["Pr", 0.0349, 0.639, 0.8615], ["O", 0.4292, 0.2244, 0.8526], ["Si", 0.1485, 0.3769, 0.8677], ["Pr", 0.7941, 0.2582, 0.7621], ["Si", 0.9734, 0.3326, 0.6458], ["Si", 0.3187, 0.1397, 0.8256], ["Pr", 0.1257, 0.4786, 0.7134]]}, "structure_after_r2scan": {"lattice_angstrom": [[9.567, 5.524, 0.0], [-9.567, 5.524, 0.0], [0.0, 0.0, 46.94]], "sites_fractional": [["Ga", 0.9993, 0.5054, 0.595], ["Ga", 0.1691, 0.8389, 0.5977], ["Ga", 0.9993, 0.0027, 0.5998], ["Ga", 0.1588, 0.3327, 0.5973], ["Ga", 0.3339, 0.6578, 0.6002], ["Ga", 0.3328, 0.171, 0.5966], ["Ga", 0.4974, 0.4992, 0.596], ["Ga", 0.6619, 0.841, 0.5988], ["Ga", 0.4955, 0.0037, 0.601], ["Ga", 0.6672, 0.3352, 0.5947], ["Ga", 0.832, 0.6733, 0.6003], ["Ga", 0.8291, 0.1658, 0.5961], ["N", 0.1711, 0.6701, 0.5852], ["N", 0.3342, 0.0053, 0.5834], ["N", 0.1642, 0.1691, 0.5845], ["N", 0.3288, 0.493, 0.5834], ["N", 0.4922, 0.8344, 0.5852], ["N", 0.5002, 0.3364, 0.5826], ["N", 0.6632, 0.6706, 0.5857], ["N", 0.8335, 0.002, 0.584], ["N", 0.6622, 0.1648, 0.5839], ["N", 0.8324, 0.5071, 0.5839], ["N", 0.9993, 0.8356, 0.585], ["N", 0.9962, 0.3352, 0.5828], ["Ga", 0.1689, 0.6683, 0.543], ["Ga", 0.3344, 0.0006, 0.5425], ["Ga", 0.1659, 0.1666, 0.5428], ["Ga", 0.3324, 0.4992, 0.5422], ["Ga", 0.4986, 0.8339, 0.5436], ["Ga", 0.4993, 0.3334, 0.5416], ["Ga", 0.667, 0.6679, 0.5432], ["Ga", 0.8338, 0.9999, 0.5427], ["Ga", 0.6651, 0.1648, 0.5424], ["Ga", 0.8334, 0.502, 0.5423], ["Ga", 0.9999, 0.8338, 0.5433], ["Ga", 0.9997, 0.3332, 0.5418], ["N", 0.0, 0.5, 0.5288], ["N", 0.1667, 0.8333, 0.5288], ["N", 0.0, 0.0, 0.5288], ["N", 0.1667, 0.3333, 0.5288], ["N", 0.3333, 0.6667, 0.5288], ["N", 0.3333, 0.1667, 0.5288], ["N", 0.5, 0.5, 0.5288], ["N", 0.6667, 0.8333, 0.5288], ["N", 0.5, 0.0, 0.5288], ["N", 0.6667, 0.3333, 0.5288], ["N", 0.8333, 0.6667, 0.5288], ["N", 0.8333, 0.1667, 0.5288], ["Ga", 0.0, 0.5, 0.4871], ["Ga", 0.1667, 0.8333, 0.4871], ["Ga", 0.0, 0.0, 0.4871], ["Ga", 0.1667, 0.3333, 0.4871], ["Ga", 0.3333, 0.6667, 0.4871], ["Ga", 0.3333, 0.1667, 0.4871], ["Ga", 0.5, 0.5, 0.4871], ["Ga", 0.6667, 0.8333, 0.4871], ["Ga", 0.5, 0.0, 0.4871], ["Ga", 0.6667, 0.3333, 0.4871], ["Ga", 0.8333, 0.6667, 0.4871], ["Ga", 0.8333, 0.1667, 0.4871], ["N", 0.1667, 0.6667, 0.4734], ["N", 0.3333, 1.0, 0.4734], ["N", 0.1667, 0.1667, 0.4734], ["N", 0.3333, 0.5, 0.4734], ["N", 0.5, 0.8333, 0.4734], ["N", 0.5, 0.3333, 0.4734], ["N", 0.6667, 0.6667, 0.4734], ["N", 0.8333, 1.0, 0.4734], ["N", 0.6667, 0.1667, 0.4734], ["N", 0.8333, 0.5, 0.4734], ["N", 0.0, 0.8333, 0.4734], ["N", 1.0, 0.3333, 0.4734], ["Ga", 0.1667, 0.6667, 0.4317], ["Ga", 0.3333, 1.0, 0.4317], ["Ga", 0.1667, 0.1667, 0.4317], ["Ga", 0.3333, 0.5, 0.4317], ["Ga", 0.5, 0.8333, 0.4317], ["Ga", 0.5, 0.3333, 0.4317], ["Ga", 0.6667, 0.6667, 0.4317], ["Ga", 0.8333, 1.0, 0.4317], ["Ga", 0.6667, 0.1667, 0.4317], ["Ga", 0.8333, 0.5, 0.4317], ["Ga", 0.0, 0.8333, 0.4317], ["Ga", 1.0, 0.3333, 0.4317], ["N", 0.0, 0.5, 0.4181], ["N", 0.1667, 0.8333, 0.4181], ["N", 0.0, 0.0, 0.4181], ["N", 0.1667, 0.3333, 0.4181], ["N", 0.3333, 0.6667, 0.4181], ["N", 0.3333, 0.1667, 0.4181], ["N", 0.5, 0.5, 0.4181], ["N", 0.6667, 0.8333, 0.4181], ["N", 0.5, 0.0, 0.4181], ["N", 0.6667, 0.3333, 0.4181], ["N", 0.8333, 0.6667, 0.4181], ["N", 0.8333, 0.1667, 0.4181], ["Ga", 0.0, 0.5, 0.3764], ["Ga", 0.1667, 0.8333, 0.3764], ["Ga", 0.0, 0.0, 0.3764], ["Ga", 0.1667, 0.3333, 0.3764], ["Ga", 0.3333, 0.6667, 0.3764], ["Ga", 0.3333, 0.1667, 0.3764], ["Ga", 0.5, 0.5, 0.3764], ["Ga", 0.6667, 0.8333, 0.3764], ["Ga", 0.5, 0.0, 0.3764], ["Ga", 0.6667, 0.3333, 0.3764], ["Ga", 0.8333, 0.6667, 0.3764], ["Ga", 0.8333, 0.1667, 0.3764], ["N", 0.1667, 0.6667, 0.3628], ["N", 0.3333, 1.0, 0.3628], ["N", 0.1667, 0.1667, 0.3628], ["N", 0.3333, 0.5, 0.3628], ["N", 0.5, 0.8333, 0.3628], ["N", 0.5, 0.3333, 0.3628], ["N", 0.6667, 0.6667, 0.3628], ["N", 0.8333, 1.0, 0.3628], ["N", 0.6667, 0.1667, 0.3628], ["N", 0.8333, 0.5, 0.3628], ["N", 0.0, 0.8333, 0.3628], ["N", 1.0, 0.3333, 0.3628], ["H", 0.3333, 1.0, 0.341], ["H", 0.1667, 0.1667, 0.341], ["H", 0.3333, 0.5, 0.341], ["H", 0.5, 0.8333, 0.341], ["H", 0.6667, 0.6667, 0.341], ["H", 0.6667, 0.1667, 0.341], ["H", 0.8333, 0.5, 0.341], ["H", 0.0, 0.8333, 0.341], ["H", 1.0, 0.3333, 0.341], ["Ga", 0.0041, 0.5056, 0.9959], ["Ga", 0.1666, 0.8307, 0.0006], ["Ga", 0.0011, 0.9965, 0.9976], ["Ga", 0.1701, 0.3287, 0.0061], ["Ga", 0.3328, 0.6642, 0.9986], ["Ga", 0.3394, 0.1635, 0.0003], ["Ga", 0.507, 0.4952, 0.9988], ["Ga", 0.6634, 0.8337, 0.0003], ["Ga", 0.4969, 0.995, 0.0032], ["Ga", 0.6738, 0.3344, 0.9966], ["Ga", 0.8414, 0.6679, 0.9958], ["Ga", 0.834, 0.1627, 0.0061], ["N", 0.1697, 0.6652, 0.0142], ["N", 0.3332, 0.9972, 0.0152], ["N", 0.1696, 0.1623, 0.0134], ["N", 0.3379, 0.4965, 0.0129], ["N", 0.499, 0.8304, 0.015], ["N", 0.506, 0.3298, 0.0139], ["N", 0.6701, 0.6677, 0.0112], ["N", 0.8335, 0.9964, 0.0142], ["N", 0.6669, 0.1637, 0.0133], ["N", 0.8363, 0.4988, 0.0126], ["N", 0.0015, 0.8344, 0.0138], ["N", 0.0024, 0.3332, 0.0123], ["Ga", 0.1671, 0.6668, 0.0549], ["Ga", 0.332, 0.999, 0.056], ["Ga", 0.1668, 0.1637, 0.0556], ["Ga", 0.3363, 0.5019, 0.0554], ["Ga", 0.4996, 0.8324, 0.0558], ["Ga", 0.5015, 0.3329, 0.0549], ["Ga", 0.6685, 0.6666, 0.0539], ["Ga", 0.8334, 0.9976, 0.0558], ["Ga", 0.6651, 0.1675, 0.0557], ["Ga", 0.8337, 0.5005, 0.0538], ["Ga", 0.9995, 0.8325, 0.0546], ["Ga", 0.0005, 0.3361, 0.0559], ["N", 0.0, 0.5, 0.069], ["N", 0.1667, 0.8333, 0.069], ["N", 0.0, 0.0, 0.069], ["N", 0.1667, 0.3333, 0.069], ["N", 0.3333, 0.6667, 0.069], ["N", 0.3333, 0.1667, 0.069], ["N", 0.5, 0.5, 0.069], ["N", 0.6667, 0.8333, 0.069], ["N", 0.5, 0.0, 0.069], ["N", 0.6667, 0.3333, 0.069], ["N", 0.8333, 0.6667, 0.069], ["N", 0.8333, 0.1667, 0.069], ["Ga", 0.0, 0.5, 0.1107], ["Ga", 0.1667, 0.8333, 0.1107], ["Ga", 0.0, 0.0, 0.1107], ["Ga", 0.1667, 0.3333, 0.1107], ["Ga", 0.3333, 0.6667, 0.1107], ["Ga", 0.3333, 0.1667, 0.1107], ["Ga", 0.5, 0.5, 0.1107], ["Ga", 0.6667, 0.8333, 0.1107], ["Ga", 0.5, 0.0, 0.1107], ["Ga", 0.6667, 0.3333, 0.1107], ["Ga", 0.8333, 0.6667, 0.1107], ["Ga", 0.8333, 0.1667, 0.1107], ["N", 0.1667, 0.6667, 0.1243], ["N", 0.3333, 1.0, 0.1243], ["N", 0.1667, 0.1667, 0.1243], ["N", 0.3333, 0.5, 0.1243], ["N", 0.5, 0.8333, 0.1243], ["N", 0.5, 0.3333, 0.1243], ["N", 0.6667, 0.6667, 0.1243], ["N", 0.8333, 1.0, 0.1243], ["N", 0.6667, 0.1667, 0.1243], ["N", 0.8333, 0.5, 0.1243], ["N", 0.0, 0.8333, 0.1243], ["N", 1.0, 0.3333, 0.1243], ["Ga", 0.1667, 0.6667, 0.166], ["Ga", 0.3333, 1.0, 0.166], ["Ga", 0.1667, 0.1667, 0.166], ["Ga", 0.3333, 0.5, 0.166], ["Ga", 0.5, 0.8333, 0.166], ["Ga", 0.5, 0.3333, 0.166], ["Ga", 0.6667, 0.6667, 0.166], ["Ga", 0.8333, 1.0, 0.166], ["Ga", 0.6667, 0.1667, 0.166], ["Ga", 0.8333, 0.5, 0.166], ["Ga", 0.0, 0.8333, 0.166], ["Ga", 1.0, 0.3333, 0.166], ["N", 0.0, 0.5, 0.1796], ["N", 0.1667, 0.8333, 0.1796], ["N", 0.0, 0.0, 0.1796], ["N", 0.1667, 0.3333, 0.1796], ["N", 0.3333, 0.6667, 0.1796], ["N", 0.3333, 0.1667, 0.1796], ["N", 0.5, 0.5, 0.1796], ["N", 0.6667, 0.8333, 0.1796], ["N", 0.5, 0.0, 0.1796], ["N", 0.6667, 0.3333, 0.1796], ["N", 0.8333, 0.6667, 0.1796], ["N", 0.8333, 0.1667, 0.1796], ["Ga", 0.0, 0.5, 0.2213], ["Ga", 0.1667, 0.8333, 0.2213], ["Ga", 0.0, 0.0, 0.2213], ["Ga", 0.1667, 0.3333, 0.2213], ["Ga", 0.3333, 0.6667, 0.2213], ["Ga", 0.3333, 0.1667, 0.2213], ["Ga", 0.5, 0.5, 0.2213], ["Ga", 0.6667, 0.8333, 0.2213], ["Ga", 0.5, 0.0, 0.2213], ["Ga", 0.6667, 0.3333, 0.2213], ["Ga", 0.8333, 0.6667, 0.2213], ["Ga", 0.8333, 0.1667, 0.2213], ["N", 0.1667, 0.6667, 0.235], ["N", 0.3333, 1.0, 0.235], ["N", 0.1667, 0.1667, 0.235], ["N", 0.3333, 0.5, 0.235], ["N", 0.5, 0.8333, 0.235], ["N", 0.5, 0.3333, 0.235], ["N", 0.6667, 0.6667, 0.235], ["N", 0.8333, 1.0, 0.235], ["N", 0.6667, 0.1667, 0.235], ["N", 0.8333, 0.5, 0.235], ["N", 0.0, 0.8333, 0.235], ["N", 1.0, 0.3333, 0.235], ["H", 0.3333, 1.0, 0.2567], ["H", 0.1667, 0.1667, 0.2567], ["H", 0.3333, 0.5, 0.2567], ["H", 0.5, 0.8333, 0.2567], ["H", 0.6667, 0.6667, 0.2567], ["H", 0.6667, 0.1667, 0.2567], ["H", 0.8333, 0.5, 0.2567], ["H", 0.0, 0.8333, 0.2567], ["H", 1.0, 0.3333, 0.2567], ["O", 0.8368, 0.2061, 0.6352], ["Si", 0.5162, 0.3829, 0.7772], ["O", 0.5855, 0.8126, 0.7915], ["Pr", 0.8462, 0.5341, 0.6704], ["N", 0.1704, 0.065, 0.8453], ["N", 0.1101, 0.3105, 0.8356], ["Si", 0.5084, 0.3182, 0.6496], ["Pr", 0.823, 0.8994, 0.9276], ["N", 0.56, 0.321, 0.6829], ["Pr", 0.1073, 0.7852, 0.7876], ["Si", 0.9835, 0.0948, 0.7327], ["N", 0.8797, 0.6813, 0.9569], ["Pr", 0.2023, 0.4986, 0.9292], ["Pr", 0.4332, 0.8586, 0.826], ["N", 0.368, 0.6694, 0.9599], ["O", 0.1858, 0.6959, 0.8189], ["O", 0.8026, 0.5708, 0.8692], ["Pr", 0.7562, 0.509, 0.9215], ["Si", 0.3702, 0.7849, 0.7407], ["Si", 0.0021, 0.9463, 0.84], ["N", 0.3515, 0.1798, 0.6374], ["O", 0.6689, 0.6888, 0.8449], ["O", 0.2766, 0.0219, 0.6828], ["Pr", 0.4662, 0.4782, 0.8358], ["O", 0.5355, 0.9208, 0.7409], ["Pr", 0.4501, 0.096, 0.7675], ["O", 0.3499, 0.9979, 0.9141], ["N", 0.9864, 0.5045, 0.7553], ["O", 0.6638, 0.8851, 0.6361], ["Si", 0.0349, 0.6863, 0.9466], ["N", 0.4795, 0.0212, 0.6425], ["Si", 0.4194, 0.3132, 0.9439], ["O", 0.7006, 0.3126, 0.959], ["Pr", 0.798, 0.8224, 0.7814], ["O", 0.8145, 0.3159, 0.8929], ["O", 0.9901, 0.4874, 0.6345], ["O", 0.1632, 0.5166, 0.8793], ["O", 0.6295, 0.204, 0.725], ["N", 0.5489, 0.5538, 0.7796], ["O", 0.8291, 0.6859, 0.6396], ["O", 0.9616, 0.8172, 0.8183], ["O", 0.9426, 0.3493, 0.68], ["O", 0.0219, 0.6714, 0.912], ["O", 0.9786, 0.0196, 0.9608], ["Si", 0.9509, 0.181, 0.8271], ["Si", 0.3205, 0.9852, 0.9492], ["Pr", 0.1142, 0.8895, 0.718], ["O", 0.297, 0.8128, 0.87], ["Si", 0.4858, 0.8243, 0.9477], ["O", 0.3099, 0.3905, 0.8762], ["Si", 0.7708, 0.7004, 0.87], ["O", 0.4853, 0.4536, 0.6382], ["Pr", 0.1272, 0.4776, 0.7999], ["N", 0.7504, 0.4893, 0.7205], ["O", 0.8385, 0.1645, 0.8533], ["O", 0.921, 0.7171, 0.7542], ["O", 0.6457, 0.8743, 0.9614], ["N", 0.36, 0.6371, 0.7566], ["O", 0.0728, 0.2655, 0.7307], ["O", 0.6695, 0.9626, 0.6928], ["Pr", 0.4534, 0.8139, 0.665], ["Si", 0.3242, 0.0179, 0.65], ["O", 0.0098, 0.0062, 0.7577], ["O", 0.9232, 0.4482, 0.8287], ["Si", 0.9111, 0.5849, 0.7354], ["O", 0.5562, 0.6544, 0.6771], ["N", 0.4762, 0.3256, 0.7419], ["O", 0.5059, 0.3077, 0.9154], ["O", 0.3143, 0.9963, 0.8101], ["Pr", 0.4979, 0.5542, 0.7253], ["O", 0.9182, 0.0183, 0.8248], ["Si", 0.6757, 0.9316, 0.7268], ["O", 0.4621, 0.9664, 0.9622], ["Si", 0.8758, 0.2101, 0.8871], ["O", 0.7122, 0.6878, 0.9026], ["N", 0.3811, 0.2632, 0.7984], ["O", 0.0014, 0.0184, 0.6385], ["Si", 0.4211, 0.5372, 0.6587], ["N", 0.1764, 0.8426, 0.9599], ["O", 0.6859, 0.7926, 0.732], ["Pr", 0.2844, 0.1737, 0.8888], ["O", 0.9181, 0.8635, 0.8703], ["O", 0.6019, 0.101, 0.8026], ["O", 0.7992, 0.0867, 0.9101], ["O", 0.1981, 0.8747, 0.636], ["N", 0.9892, 0.0181, 0.7013], ["Si", 0.4154, 0.9157, 0.8911], ["N", 0.0416, 0.5376, 0.9573], ["Pr", 0.6265, 0.1492, 0.9231], ["Si", 0.4627, 0.6482, 0.7862], ["O", 0.6523, 0.3408, 0.6339], ["O", 0.2828, 0.3248, 0.9356], ["O", 0.1115, 0.3246, 0.6374], ["O", 0.9151, 0.2217, 0.7968], ["O", 0.5342, 0.0489, 0.8731], ["Pr", 0.6747, 0.1677, 0.6741], ["N", 0.3569, 0.6148, 0.6379], ["O", 0.5295, 0.4529, 0.9615], ["O", 0.6523, 0.3641, 0.7866], ["O", 0.8155, 0.0649, 0.7407], ["N", 0.3611, 0.1492, 0.9602], ["Pr", 0.6925, 0.2759, 0.8371], ["N", 0.4993, 0.8671, 0.9139], ["O", 0.0431, 0.2624, 0.8919], ["N", 0.0169, 0.6555, 0.7052], ["O", 0.3331, 0.7246, 0.7077], ["N", 0.2802, 0.8651, 0.7513], ["N", 0.3688, 0.5992, 0.8167], ["Pr", 0.8101, 0.8625, 0.6667], ["Si", 0.5992, 0.3362, 0.7185], ["Pr", 0.1629, 0.181, 0.6715], ["O", 0.3198, 0.4316, 0.6838], ["Pr", 0.0451, 0.6295, 0.8617], ["O", 0.4392, 0.228, 0.8504], ["Si", 0.1604, 0.3764, 0.8678], ["Pr", 0.7976, 0.277, 0.7648], ["Si", 0.9798, 0.3439, 0.6465], ["Si", 0.3207, 0.1383, 0.8244], ["Pr", 0.124, 0.4962, 0.7157]]}, "definitions": "The barrier for holes is the channel's valence edge less the insulator's, and that for electrons is the insulator's conduction edge less the channel's. By our own rule, the glass's valence edge passes over one filled level for every 20 anions, which in oxides usually puts it 0.2 to 0.7 eV under the highest, and with nitrogen can put it further. Its conduction edge passes over up to as many empty levels that are spread over fewer than ten atoms.", "run_times": ["r²SCAN and HSE06 on the channel's crystal in our DFT code (4 atoms): 11 s on 16 vCPUs (Intel Xeon).", "melt, quench and vibrations of the glass with PET-MAD, 6 runs (106 atoms): 2,339 to 2,824 s each on 4 vCPUs (AMD EPYC).", "r²SCAN relaxation of the glass in our DFT code, 6 runs (106 atoms): 173 to 941 s each on 16 vCPUs (AMD EPYC, Intel Xeon).", "levels of the glass in our DFT code, once with HSE06 and twice with dielectric-dependent PBE0, 6 runs (106 atoms): 170 to 222 s each on 16 vCPUs (AMD EPYC).", "melt and quench of the insulator on the channel with PET-MAD, 10 runs (287 atoms): 874 to 1,986 s each on 16 vCPUs (AMD EPYC, Intel Xeon).", "r²SCAN relaxation of the stack in our DFT code, 10 runs (377 atoms): 441 to 868 s each on 16 vCPUs (AMD EPYC)."]}